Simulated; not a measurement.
{"formula": "KAsO3", "space_group": "P2_12_12_1", "property": "relaxed structure and formation energy", "method": {"name": "r²SCAN", "program": "dft", "known_error": "On oxides and halides in our tests, it missed measured formation enthalpies by 0.07 eV per atom and volumes by 1% on average. Its competing phases and elements may have used any of our builds. Put on one zero, their energies agreed within 0.13 meV per atom in nine of ten, but about one magnetic run in fifty ended in another state."}, "notes": ["A learned potential took the relaxation's first steps, and DFT finished it. No distortion of lower symmetry was looked for, except any that an order of spins or orbitals brings, so the crystal may be unstable against one.", "The hull is built from a list of measured and predicted phases of these elements, in the same method. Most of those were relaxed by a learned potential and then loosely by DFT, which in a few left the potential's cell as it was.", "A label such as O1 counts that element's sites, in the structure's order.", "The formation energy is relative to bcc K, black As (not its usual form) and O₂ molecules.", "A real form can lie above another if it is made at high pressure or temperature. DFT can also misrank two forms, as r²SCAN puts rutile above anatase, and hcp Co above bcc.", "The gap in r²SCAN is typically 20 to 30% too narrow, by our tests."], "values": {"formation_energy_eV_per_atom": -1.66, "energy_above_hull_meV_per_atom": 10, "cohesive_energy_eV_per_atom": 4.11, "band_gap_eV": 4.18, "gap_is_direct": false, "least_direct_gap_eV": 4.24, "density_g_per_cm3": 3.06, "volume_Å3_per_atom": 17.57, "magnetic_order": "none", "dimensions_of_bonding": 3, "is_polar": false, "nearest_neighbours_Å": {"As–O": 1.64, "K–O": 2.72}, "neighbours": {"K": "8 O at 2.72 to 3.43 Å [1 more O at 3.80 Å]", "As": "4 O (2 at 1.64 and 2 at 1.78 Å) [AsO₄ tetrahedron, angles 94 to 124°]", "O1": "2 As at 1.78 Å (124° apart) and 2 K at 3.02 and 3.43 Å", "O2": "1 As at 1.64 Å and 3 K (1 at 2.72, 1 at 2.81 and 1 at 3.07 Å)", "O3": "1 As at 1.64 Å and 3 K (1 at 2.73, 1 at 2.87 and 1 at 3.02 Å)"}, "shortest_distances_of_other_pairs_Å": {"K–As": 3.6}, "lowest_mixture_of_other_formulas": [{"formula": "K5As3O10", "space_group": "P2_12_12_1", "share_of_atoms": 0.6, "formation_energy_eV_per_atom": -1.796, "structure_is_from": "the Materials Project"}, {"formula": "KAs3O8", "space_group": "C2/c", "share_of_atoms": 0.4, "formation_energy_eV_per_atom": -1.422, "structure_is_by_analogy": true}], "energy_above_that_mixture_meV_per_atom": -14}, "measured": ["Measured on KAsO3 (P21/c): volume 17.39 Å³/atom (300 K, diffraction).", "Measured on KAsO3 (P21/c): volume 17.18 Å³/atom (100 K, diffraction)."], "structure": {"cell": {"a": 4.601, "b": 5.917, "c": 12.908}, "sites": [["K", "4a", 0.2109, 0.1836, 0.141], ["As", "4a", 0.1623, 0.809, 0.922], ["O", "4a", 0.2117, 0.2794, 0.5459], ["O", "4a", 0.2218, 0.0802, 0.9081], ["O", "4a", 0.2314, 0.6216, 0.832]], "relaxed_in": "r²SCAN", "before_relaxation": {"source": "a calculated one from the Materials Project", "space_group": "P2_12_12_1", "cell": {"a": 4.592, "b": 5.914, "c": 12.933}, "sites": [["K", "4a", 0.2167, 0.1818, 0.1415], ["As", "4a", 0.1676, 0.8096, 0.9219], ["O", "4a", 0.2082, 0.2802, 0.546], ["O", "4a", 0.2273, 0.0829, 0.9086], ["O", "4a", 0.2363, 0.6208, 0.8314]]}}, "notes_on_the_results": {"notes": ["Through its 4 O, As shares corners with 2 As (As–O–As 124°). That count leaves out K.", "The crystal lies 10 meV per atom above another structure of this formula, a measured one (COD 4511758) in space group Pbcn. That structure has a formation energy of −1.671 eV per atom and 16.0 Å³ per atom, and is listed with 40 atoms in its primitive cell. On its own mesh of k-points, that structure's gap is 4.1 eV in r²SCAN.", "The relaxed crystal is itself among the listed phases, one from the Materials Project, and the Materials Project or the COD lists a sample in its space group.", "No moments survive from a start with parallel spins.", "The band gap is indirect, from a point near k = (0.44, 0, 0) to Γ. The least direct gap lies at Γ. Here k is in the reciprocal axes of the conventional cell."]}, "run_times": {"relaxation_and_ground_state": ["r²SCAN single point, 2 runs (20 atoms): 30 s (120 k-points) and 40 s (24 k-points, spin-polarised) on 4 vCPUs (Intel Xeon).", "r²SCAN relaxation (20 atoms, 24 k-points, 5 steps): 11 s on 16 vCPUs (AMD EPYC).", "r²SCAN single point with band energies, 3 runs (20 atoms, 24 k-points): from 26 s (bands at 7 k-points) to 36 s (bands at 8 k-points) on 4 vCPUs, summing to 90 s.", "Together these used 14 vCPU-minutes."]}}